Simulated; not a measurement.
{"material": "amorphous La₆₁Si₂₂Al₁₁Zr₆ oxide", "family": "amorphous high-κ oxides", "design": {"base": "La", "second": "Si", "second_percent": 22, "third": "Al", "third_percent": 11, "fourth": "Zr", "fourth_percent": 6, "nitrogen": 0}, "nominal_atomic_percent": {"Al": 4.17, "La": 23.11, "O": 62.12, "Si": 8.33, "Zr": 2.27}, "method": "One cell of this glass, which learned potentials quenched from the melt and DFT then relaxed. One cell's values scatter about the glass's. Springs kept the hot anions from pairing. So fast a quench leaves more disorder than a real glass has, and the composition may really crystallise or unmix. VASP then calculated the cells in r²SCAN+rVV10 at one k-point, without spin. A cell counts as relaxed if no force is over 0.15 eV/Å. A learned potential proposes how the ions follow a strain or a field, and directions in which it slides are pinned. That can leave one cell's modulus a fifth too high. The moduli are Voigt's averages, an upper bound. Neighbours are counted within 1.32 times the cation's usual distance to its three nearest anions, and their means are over the cations. The mean bond length averages each kind of bond's median. The formation energy is from the elements' crystals and molecules, whose runs had their own cutoff and k-meshes, with no correction. The electrons' responses are plain r²SCAN's. The spectrum is of independent electrons on a finer mesh, with the empty bands raised by HSE06's shift. Tauc's line is fitted where α is 30,000 to 200,000 per cm, and no gap is given where it ends well below the cells' lowest transitions. The index is at 633 nm, from ε∞ in a finite field, with that spectrum's dispersion.", "check_against_measurements": {"summary": "Against measurements on dense films and bulk glasses of oxides and oxynitrides, this method's mean error, and its root-mean-square error in a change, were: density 1% low and 5% (45 cases); Young's modulus 18% low and 21% (29 cases); index 1% high and 3% (34 cases); dielectric constant κ 3% low and 37% (76 cases); Tauc gap 13% low and 23% (31 cases, and 1 with no value). Over amorphous materials of all sorts, they were 1% high and 2% for 50 bond lengths, and 1% high and 13% for 53 coordination numbers. No formation energy or thermal conductivity was compared.", "properties": {"density": {"bar": "met", "least_change_taken_as_resolved": "12%"}, "Young's modulus": {"bar": "missed, with an error in a change of 21% (23% among films), against a bar of 11% and 64% for predicting no change", "least_change_taken_as_resolved": "26%"}, "refractive index": {"bar": "missed, with an error in a change of 4.1% among films, against a bar of 3.5% and 19% for predicting no change", "least_change_taken_as_resolved": "7%"}, "dielectric constant κ": {"bar": "missed, with an error in a change of 37% (45% among films), against a bar of 15% and 90% for predicting no change", "least_change_taken_as_resolved": "57%"}, "Tauc gap": {"bar": "missed, with an error in a change of 23%, against a bar of 9% and 39% for predicting no change", "least_change_taken_as_resolved": "26%"}, "mean bond length": {"bar": "missed, with an error in a change of 2.7% among films, against a bar of 2% and 22% for predicting no change", "least_change_taken_as_resolved": "4%"}, "mean coordination number": {"bar": "missed, with an error in a change of 13% (15% among films), against a bar of 10% and 69% for predicting no change", "least_change_taken_as_resolved": "17%"}}}, "known_limit": "In the comparison with measurements, five of nine films with much La or Zr had a calculated κ of 1.6 to 1.8 times the measured one, though two of LaLuO₃ had a third too little. So a rise in κ that comes from adding either may not be real.", "atoms_in_the_cell": {"Al": 4, "La": 24, "O": 62, "Si": 8, "Zr": 2}, "density_g_per_cm3": 5.331, "youngs_modulus_gpa": 82.671, "mean_coordination": 5.947, "mean_bond_length_angstrom": 2.287, "formation_energy_ev_per_atom": -3.575, "static_dielectric_constant": 19.232, "refractive_index": 1.93, "tauc_gap_ev": 5.558, "bulk_modulus_gpa": 78.646, "shear_modulus_gpa": 31.201, "electronic_dielectric_constant": 3.631, "hse06_gap_between_levels_at_gamma_ev": 5.201, "failures": [], "structure_from_the_learned_potential": {"cubic_cell_side_angstrom": 11.485, "positions_angstrom": {"Al": [[4.121, 3.737, 7.241], [0.387, 8.309, 9.703], [0.414, 8.767, 6.395], [8.955, 6.532, 2.157]], "La": [[0.449, 0.983, 6.09], [7.94, 0.371, 6.169], [6.374, 9.05, 4.055], [3.731, 3.353, 1.259], [8.526, 6.866, 6.223], [6.134, 4.859, 3.735], [0.667, 5.472, 7.485], [3.596, 7.099, 10.464], [2.35, 3.715, 4.657], [4.201, 7.077, 6.118], [4.176, 10.553, 1.001], [6.317, 1.272, 9.532], [2.671, 10.153, 8.149], [1.987, 2.157, 9.592], [9.778, 11.213, 9.379], [9.55, 3.281, 8.554], [0.094, 1.376, 1.762], [6.207, 9.272, 8.268], [2.482, 9.809, 4.135], [7.661, 6.297, 9.987], [10.173, 3.847, 4.705], [0.14, 4.766, 11.467], [8.333, 3.172, 0.747], [10.018, 9.235, 3.938]], "O": [[4.436, 2.926, 3.538], [8.308, 9.592, 5.509], [5.526, 4.288, 6.405], [1.762, 5.445, 1.973], [4.449, 10.928, 3.323], [6.354, 6.771, 5.074], [0.493, 5.301, 4.281], [10.163, 9.463, 1.619], [7.287, 2.407, 3.024], [10.077, 5.018, 6.788], [8.584, 1.703, 10.131], [3.447, 2.29, 6.52], [10.734, 6.284, 2.141], [3.983, 8.299, 8.612], [8.577, 7.5, 3.557], [0.289, 10.184, 5.3], [7.621, 11.14, 8.379], [9.914, 1.041, 7.42], [5.372, 5.671, 9.475], [9.344, 4.606, 10.557], [5.488, 0.94, 5.487], [0.332, 3.801, 9.216], [0.999, 6.687, 9.729], [6.309, 9.435, 1.507], [7.913, 7.726, 8.256], [4.611, 0.277, 7.922], [2.806, 0.052, 10.572], [8.004, 5.083, 2.167], [8.764, 7.389, 0.607], [5.873, 10.652, 10.67], [1.113, 1.898, 3.773], [10.386, 8.704, 10.486], [7.668, 4.893, 7.965], [1.731, 10.803, 1.365], [1.375, 7.648, 3.224], [9.46, 1.41, 4.375], [3.383, 4.536, 10.659], [2.146, 8.446, 6.219], [10.51, 3.423, 1.499], [7.873, 4.149, 5.417], [7.355, 11.472, 3.612], [1.562, 2.727, 0.368], [2.956, 11.344, 5.926], [5.34, 9.178, 6.184], [2.907, 4.947, 7.026], [1.225, 0.569, 8.198], [4.951, 1.314, 1.382], [4.712, 5.467, 1.763], [8.288, 9.804, 11.183], [0.146, 0.198, 10.917], [0.476, 3.303, 6.161], [6.221, 8.12, 10.634], [0.262, 9.085, 8.121], [5.868, 3.468, 11.001], [1.589, 9.345, 10.493], [9.126, 1.018, 1.751], [3.699, 5.619, 4.289], [3.531, 8.124, 0.995], [10.714, 7.681, 5.786], [4.105, 8.206, 3.837], [7.239, 2.431, 7.438], [4.52, 3.145, 8.84]], "Si": [[4.857, 4.259, 10.014], [9.483, 8.834, 0.343], [4.185, 0.807, 6.432], [6.702, 9.447, 11.442], [0.647, 6.223, 2.958], [7.06, 3.927, 6.818], [1.474, 10.81, 11.236], [8.385, 1.17, 3.153]], "Zr": [[5.467, 1.186, 3.345], [3.418, 6.8, 2.549]]}}, "structure_relaxed_by_dft": {"cubic_cell_side_angstrom": 11.467, "positions_angstrom": {"Al": [[4.102, 3.725, 7.233], [0.382, 8.295, 9.685], [0.413, 8.756, 6.387], [8.927, 6.514, 2.152]], "La": [[0.46, 0.987, 6.067], [7.926, 0.358, 6.163], [6.365, 9.05, 4.056], [3.699, 3.356, 1.262], [8.498, 6.86, 6.224], [6.114, 4.852, 3.736], [0.651, 5.507, 7.418], [3.556, 7.073, 10.444], [2.346, 3.706, 4.648], [4.193, 7.067, 6.117], [4.177, 10.542, 0.997], [6.321, 1.268, 9.519], [2.65, 10.143, 8.146], [1.998, 2.165, 9.567], [9.779, 11.184, 9.352], [9.545, 3.273, 8.52], [0.087, 1.372, 1.761], [6.193, 9.252, 8.291], [2.478, 9.797, 4.121], [7.652, 6.283, 9.974], [10.139, 3.863, 4.647], [0.139, 4.755, 11.435], [8.328, 3.156, 0.735], [10.019, 9.186, 3.922]], "O": [[4.424, 2.926, 3.539], [8.315, 9.581, 5.488], [5.505, 4.278, 6.392], [1.765, 5.461, 1.955], [4.432, 10.921, 3.307], [6.338, 6.752, 5.081], [0.509, 5.301, 4.276], [10.184, 9.45, 1.621], [7.277, 2.408, 3.017], [10.043, 5.018, 6.773], [8.586, 1.697, 10.116], [3.421, 2.281, 6.51], [10.704, 6.282, 2.157], [3.961, 8.283, 8.612], [8.545, 7.485, 3.551], [0.275, 10.162, 5.283], [7.61, 11.11, 8.363], [9.895, 1.034, 7.394], [5.356, 5.674, 9.45], [9.331, 4.608, 10.542], [5.477, 0.933, 5.476], [0.332, 3.777, 9.192], [0.994, 6.666, 9.702], [6.305, 9.42, 1.528], [7.922, 7.719, 8.255], [4.595, 0.281, 7.927], [2.804, 0.054, 10.558], [7.988, 5.061, 2.178], [8.748, 7.38, 0.611], [5.872, 10.639, 10.662], [1.135, 1.882, 3.749], [10.366, 8.685, 10.462], [7.647, 4.89, 7.954], [1.735, 10.777, 1.385], [1.367, 7.661, 3.225], [9.467, 1.408, 4.355], [3.387, 4.508, 10.644], [2.139, 8.42, 6.226], [10.491, 3.425, 1.53], [7.862, 4.138, 5.406], [7.339, 11.451, 3.608], [1.552, 2.731, 0.374], [2.945, 11.316, 5.919], [5.336, 9.174, 6.196], [2.889, 4.939, 7.03], [1.219, 0.578, 8.19], [4.931, 1.332, 1.37], [4.714, 5.474, 1.749], [8.288, 9.806, 11.187], [0.136, 0.182, 10.915], [0.43, 3.296, 6.122], [6.225, 8.103, 10.63], [0.255, 9.084, 8.111], [5.913, 3.475, 10.968], [1.587, 9.32, 10.479], [9.109, 1.001, 1.734], [3.687, 5.607, 4.272], [3.526, 8.126, 0.988], [10.725, 7.625, 5.799], [4.105, 8.196, 3.834], [7.225, 2.42, 7.428], [4.522, 3.126, 8.827]], "Si": [[4.868, 4.25, 9.994], [9.482, 8.823, 0.346], [4.175, 0.799, 6.429], [6.703, 9.433, 11.442], [0.65, 6.23, 2.951], [7.041, 3.918, 6.808], [1.474, 10.786, 11.232], [8.374, 1.163, 3.142]], "Zr": [[5.456, 1.195, 3.334], [3.423, 6.802, 2.534]]}}, "run_times": ["melt and quench on the learned potential PET-MAD-S 1.6 (with VASP's single points, to correct its pressure), 6 runs (98 to 103 atoms): 5,655 to 12,151 s each on 4 vCPUs (AMD EPYC).", "r²SCAN+rVV10 relaxation in VASP, 6 runs (98 to 103 atoms): 448 to 1,711 s each on 16 vCPUs (AMD EPYC, Intel Xeon).", "r²SCAN response to a field in VASP, 4 runs (98 to 103 atoms): 1,521 to 3,302 s each on 16 vCPUs (AMD EPYC, Intel Xeon).", "r²SCAN+rVV10 force constants in VASP, 4 runs (98 to 103 atoms): 869 to 1,767 s each on 16 vCPUs (AMD EPYC, Intel Xeon).", "r²SCAN+rVV10 elastic constants in VASP, 6 runs (98 to 103 atoms): 1,335 to 2,630 s each on 16 vCPUs (AMD EPYC, Intel Xeon).", "HSE06 levels in VASP, 4 runs (98 to 103 atoms): 323 to 370 s each on 16 vCPUs (AMD EPYC, Intel Xeon).", "r²SCAN optical spectrum in VASP, 4 runs (98 to 103 atoms): 771 to 1,833 s each on 16 vCPUs (AMD EPYC, Intel Xeon).", "r²SCAN response to a field in VASP (again, by damped steps, as the Born charges had missed their sum rule) (100 atoms): 3,959 s on 16 vCPUs (AMD EPYC)."]}